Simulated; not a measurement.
{"formula": "ScPaV2O8", "space_group": "I-4", "property": "magnetic ground state among collinear orders", "method": {"name": "r²SCAN", "program": "dft", "known_error": "On insulators without a U in our tests, it told rightly whether a magnet has a net moment or is an antiferromagnet in 124 of 135, missed measured ordered moments by 0.4 μB on average, and gave an order to 9 of 22 that really have none. Its competing phases and elements may have used any of our builds. Put on one zero, their energies agreed within 0.13 meV per atom in nine of ten, but about one magnetic run in fifty ended in another state."}, "notes": ["The moments are spins alone, and a site's is that within a sphere whose radius is about 0.4 of its atom's shortest bond.", "A label such as V1 counts that element's sites, in the structure's order.", "The values with spin–orbit coupling rest on a further run, with no atom moved and the spins started along c. All the others leave it out.", "Few compounds of Pa have been made, so a missing competing phase is likelier than usual."], "caution": "Some of these results are doubtful; see the notes after them.", "structure": {"cell": {"a": 5.013, "c": 10.702}, "sites": [["Sc", "2a", 0, 0, 0], ["Pa", "2c", 0, 0.5, 0.25], ["V", "2b", 0, 0, 0.5], ["V", "2d", 0, 0.5, 0.75], ["O", "8g", 0.1668, 0.2355, 0.8332], ["O", "8g", 0.1777, 0.7394, 0.4186]], "relaxed_in": "r²SCAN", "starting_structure": "a calculated one from the Alexandria database"}, "values": {"magnetic_order": "ferromagnetic", "kind_of_order_is_decided_in_this_method": true, "net_moment_μB_per_formula_unit": 2.0, "magnetisation_T": 0.17, "site_moments_μB": {"Pa": 0.11, "V1": 0.71, "V2": 0.72}, "with_spin_orbit": {"sizes_of_spin_moments_μB": {"V": 0.71}, "net_spin_moment_μB_per_formula_unit": 1.99}, "without_it_on_the_same_k_points": {"sizes_of_spin_moments_μB": {"V": 0.71}, "net_spin_moment_μB_per_formula_unit": 2.0}, "list_of_orders": [{"order": "parallel spins", "energy_meV_per_magnetic_atom": 0}, {"order": "spins opposed in 1/4 of the V1–V2 pairs at 3.67 Å, half of the V1–V1 pairs at 5.01 Å and half of the V1–V2 pairs at 6.21 Å", "energy_meV_per_magnetic_atom": 6.5}, {"order": "spins opposed in 1/4 of the V1–V2 pairs at 3.67 Å, half of the V1–V1 pairs at 5.01 Å and 3/4 of the V1–V2 pairs at 6.21 Å", "energy_meV_per_magnetic_atom": 7.5}, {"order": "spins opposed in all of the V1–V2 pairs at 3.67 Å, none of the V1–V1 pairs at 5.01 Å and all of the V1–V2 pairs at 6.21 Å", "energy_meV_per_magnetic_atom": 13.2}]}, "ground_state": {"method": "r²SCAN", "program": "dft", "energy_above_hull_meV_per_atom": 64}, "notes_on_the_results": {"notes": ["By their coarse meshes of k-points, the list's energies can be several meV off.", "This is the lowest state found from eight collinear starts. The list's distances and energies, per V, are from rougher runs with fewer k-points, on the structure relaxed from parallel spins. With the full k-points, and relaxed only where that promised a gain, the best other state of short period (spins opposed in 1/4 of the V1–V2 pairs at 3.67 Å, half of V1–V1 at 5.01 Å and 3/4 of V1–V2 at 6.21 Å) lies 7.5 meV per V higher. An order that turns over less often, as with two layers up and two down, or unevenly, as with one spin in four, lies closer to parallel spins, at +6.5 meV per V in the rougher runs, but isn't counted as the best other state. The list leaves out further states, from +8.0 up.", "Without a U, the gap in r²SCAN of a compound with moments on an open d shell can be several times too narrow."]}}